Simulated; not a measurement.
{"formula": "Fe2Ga9", "space_group": "P2_1/c", "property": "orbital make-up of the electronic states", "method": {"name": "r²SCAN, with Löwdin's projections of the states", "program": "our DFT code", "known_error": "In our tests on 61 crystals, our DFT code and VASP agreed within 0.05 eV on a centre and 1 point on a share nine times in ten, but another choice of orbitals often changes a share by 10 to 60% of itself, and typically moves a centre by 0.1 eV, or by 0.3 for an early metal's d and 0.7 for a metal's p."}, "notes": ["Our DFT code projects the states on free atoms' orbitals, made orthogonal by Löwdin's method, and our own script averages over energy, so counts and shares are approximate.", "A shell's centre is the mean energy of the middle 80% of its filled states, over all its element's atoms, and its marks are the means around their 10% and 90% points. Its count includes its share of the bonds, so a formally empty shell has one too.", "Energies are from the Fermi level, and states are counted down to −12 eV, or −17 for Ga 4s and Ga 4p. A shell may have gaps between its marks, so its centre is a mean and needn't be a level. Weight in a distant band can pull a mark far out, and the centre too.", "Densities of states are of both spins, and are converged to about 5%, except beside narrow peaks and in dips. Those at the Fermi level are averaged over about 0.1 eV, so beside a steep edge they take in its tail.", "The rest of the states lies in shells that aren't named, such as most elements' outer s, or in no orbital, as between the atoms. Most metals' empty p shells aren't projected on, so their neighbours' counts and shares take in part of that weight.", "The remaining notes are on the crystal's structure and ground state.", "r²SCAN puts the magnetic metals Cr, Fe and Co too low in energy beside many of their compounds, so one that has been made can seem unstable, most of all where that element is among its competing phases.", "r²SCAN can give a metal moments that are too large, or that the real one lacks, and can choose the wrong order."], "values": {"filled_shells": {"Fe 3d": {"electrons_per_atom": 7.0, "centre_eV": -2.01, "lower_mark_eV": -3.9, "upper_mark_eV": -0.6}, "Ga 4s": {"electrons_per_atom": 1.1, "centre_eV": -6.08, "lower_mark_eV": -10.3, "upper_mark_eV": -1.9}, "Ga 4p": {"electrons_per_atom": 2.0, "centre_eV": -4.15, "lower_mark_eV": -9.3, "upper_mark_eV": -0.8}}, "states_at_the_fermi_level_per_eV_per_atom": 0.29, "mean_states_per_eV_per_atom_in_ranges_from_the_fermi_level": {"−1.5 to 0 eV": 0.54, "−0.3 to 0 eV": 0.38, "0 to 0.3 eV": 0.29, "0 to 1.5 eV": 0.36}, "shares_at_the_fermi_level_percent": {"Fe 3d": 44, "Ga 4p": 43, "Ga 4s": 10, "the rest": 3}, "states_at_the_fermi_level_per_eV_per_atom_of_its_element": {"Fe 3d": 0.71, "Ga 4s": 0.034, "Ga 4p": 0.15}}, "structure": {"cell": {"a": 6.383, "b": 6.205, "c": 8.751, "beta": 92.36}, "sites": [["Fe", "4e", 0.2545, 0.1275, 0.8328], ["Ga", "2a", 0, 0, 0], ["Ga", "4e", 0.0783, 0.6853, 0.2143], ["Ga", "4e", 0.2513, 0.1359, 0.5543], ["Ga", "4e", 0.3789, 0.6838, 0.502], ["Ga", "4e", 0.4076, 0.0147, 0.2737]], "relaxed_in": "r²SCAN", "starting_structure": "a guess, made by putting other elements into a known structure and scaling its cell"}, "ground_state": {"method": "r²SCAN", "program": "our DFT code", "energy_above_hull_meV_per_atom": 72, "magnetic_order": "antiferromagnetic"}, "notes_on_the_results": {"notes": ["Within 1.5 eV of the Fermi level the density of states, per eV and atom and averaged over about 0.1 eV, is highest (0.63) at the lower end of that range. Within 1.5 eV of the Fermi level it is lowest (0.27) at +0.30 eV."]}, "run_times": {"this_property": ["Our DFT code, r²SCAN single point with density of states (44 atoms, 72 k-points, 528-point k-mesh for the density of states, spin-polarised): 10 min on 16 vCPUs (AMD EPYC)."]}}